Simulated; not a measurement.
{"series": "Capture at the levels of C_Al–F_O in α-Al₂O₃", "what_changes": "the charge", "about": "These values are gathered from the members' own records, and the series may have further members that aren't given here. A pair of members is compared in the methods that have both. The methods disagree on it if two put it in opposite orders, each by more than any stated margin, and it's otherwise too close to tell if one is within that margin. Signs are counted likewise. A percentage is null where the mean size is within the margin. Agreement between methods doesn't show that they're right.", "quantities": [{"quantity": "the level above the valence band, in eV", "methods_and_checks": ["DFT, in supercells of 120 to 224 sites, with the screened hybrid HSE06, r²SCAN with 1/ε∞ of exact exchange (DD-r²SCAN), the middle-range hybrid HISS and plain r²SCAN. Each has its own band edges and its own curves, along the line between the two charges' minima. A small v is a vacancy. HSE06's levels passed their lab check, missing 55 measured ones, mostly in Si, Ge and GaN, by 0.13 eV on average (10% of the gap), while HISS's and r²SCAN's failed it. HSE06's differences within a host missed by 0.14 eV, nearly their own mean size, its only three in oxides were about 0.4 eV too shallow, and no gate oxide or silicon nitride was checked."], "members": [{"member": "(+3/+2)", "note": "It's outside the gap in r²SCAN.", "DD-r²SCAN": 1.33, "HISS": 0.77}, {"member": "(+2/+1)", "note": "Its own record has further notes. In C_Al–F_O(+1), C has left its site.", "HSE06": 4.39, "DD-r²SCAN": 5.37, "HISS": 5.01, "r²SCAN": 3.46}, {"member": "(+1/0)", "note": "Its own record has further notes. In C_Al–F_O(+1), C has left its site. In C_Al–F_O(0), C has left its site.", "HSE06": 4.72, "DD-r²SCAN": 5.97, "HISS": 5.5, "r²SCAN": 3.95}]}, {"quantity": "the mean of the two charges' relaxation energies, in eV", "methods_and_checks": ["DFT, in supercells of 120 to 224 sites, with the screened hybrid HSE06, r²SCAN with 1/ε∞ of exact exchange (DD-r²SCAN), the middle-range hybrid HISS and plain r²SCAN. Each has its own band edges and its own curves, along the line between the two charges' minima. A small v is a vacancy. These missed their lab check: 20 in HSE06, mostly in GaN, were too large by 0.17 eV on average (53% of their mean), as an offset and not a factor, though changes within a host were good to 28%."], "members": [{"member": "(+3/+2)", "note": "HSE06's and r²SCAN's rest on an extended curve.", "HSE06": 1.37, "DD-r²SCAN": 1.63, "HISS": 1.62}, {"member": "(+2/+1)", "note": "Its own record has further notes. In C_Al–F_O(+1), C has left its site.", "HSE06": 2.07, "DD-r²SCAN": 2.22, "HISS": 2.18}, {"member": "(+1/0)", "note": "Its own record has further notes. In C_Al–F_O(+1), C has left its site. In C_Al–F_O(0), C has left its site.", "HSE06": 2.68, "DD-r²SCAN": 2.89, "HISS": 2.87, "r²SCAN": 2.66}]}, {"quantity": "the classical barrier to capturing an electron, in eV, where the level is in the gap and the curves give one under 2.5", "methods_and_checks": ["DFT, in supercells of 120 to 224 sites, with the screened hybrid HSE06, r²SCAN with 1/ε∞ of exact exchange (DD-r²SCAN), the middle-range hybrid HISS and plain r²SCAN. Each has its own band edges and its own curves, along the line between the two charges' minima. A small v is a vacancy. These missed their lab check: half of 16 in HSE06 were 0.12 to 2.3 eV where the measured activation energy is under 0.09, so a high one doesn't show that the real capture is slow."], "members": [{"member": "(+3/+2)", "note": "HSE06's is over 2.5."}, {"member": "(+2/+1)", "note": "Its own record has further notes. In C_Al–F_O(+1), C has left its site."}, {"member": "(+1/0)", "note": "Its own record has further notes. In C_Al–F_O(+1), C has left its site. In C_Al–F_O(0), C has left its site.", "r²SCAN": 0.06}]}, {"quantity": "the classical barrier to capturing a hole, in eV, where the level is in the gap and the curves give one under 2.5", "methods_and_checks": ["DFT, in supercells of 120 to 224 sites, with the screened hybrid HSE06, r²SCAN with 1/ε∞ of exact exchange (DD-r²SCAN), the middle-range hybrid HISS and plain r²SCAN. Each has its own band edges and its own curves, along the line between the two charges' minima. A small v is a vacancy. These missed their lab check: half of 16 in HSE06 were 0.12 to 2.3 eV where the measured activation energy is under 0.09, so a high one doesn't show that the real capture is slow."], "members": [{"member": "(+3/+2)", "DD-r²SCAN": 0.01}, {"member": "(+2/+1)", "note": "Its own record has further notes. In C_Al–F_O(+1), C has left its site."}, {"member": "(+1/0)", "note": "Its own record has further notes. In C_Al–F_O(+1), C has left its site. In C_Al–F_O(0), C has left its site."}]}]}